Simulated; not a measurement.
{"fragment": "CCHCHC", "formula": "C4H2", "face": "IrAl(110)", "about": "Part of a network of reactions for the thermal atomic layer deposition of IrAl on itself. The slab was cut from the crystal at rev-vdW-DF2's lattice (a = 3.006 Å), and is 6.5 Å thick, with its lowest 50% of atoms held and Al and Ir outermost. In rev-vdW-DF2 it had the lowest surface energy, by only 1 to 3%, of 8 endings of 5 low-index faces that aren't polar, each in its smallest cell, at chemical potentials midway between those of the film's equilibria with its two neighbouring solids. In rev-vdW-DF2's tests of this slab with Cl, CO and an adatom, a finer k-mesh than the energies' moved an energy of adsorption by up to 0.04 eV (2.2%), a wider cell (where the site was the same) by 0.02 eV (1.0%), and more held layers by 0.08 eV (4.1%), where the percentages are of those energies' mean size.", "method": "Plane-wave PAW DFT. rev-vdW-DF2 made the structures and vibrations, from starts that learned potentials proposed, and r²SCAN+rVV10, optB88-vdW and RPBE are single points on those structures. optB88-vdW is close kin to rev-vdW-DF2, so their agreement shows little, and RPBE has no dispersion, so it binds large fragments too weakly. A star marks what is adsorbed. Each fragment is alone in its cell on a clean face, where a film that grows is crowded and rough. Energies are electronic, with no zero-point energy unless they say so. The slab is Al32Ir32, with its lowest 32 atoms held, in a cell of 1.02 nm² by 22.5 Å, with a dipole correction. Its k-mesh is 2×2 shifted for structures and 3×3 for energies, which are extrapolated from a Gaussian smearing of 0.2 eV. Each energy had a search for lower electronic states. rev-vdW-DF2's also tested for a magnet, and the other methods have spin only where it found one. Free molecules and solids were relaxed in rev-vdW-DF2 too, in cells and meshes of their own, and each method has one cutoff for them and the slab. Atoms count as bonded within 1.22 times the sum of their covalent radii plus 0.1 Å, and hollows of different stacking aren't told apart. Wavenumbers are with the slab held still, so by the reduced mass the stretch of a bond to one of its atoms is too low, by up to about half where that atom is much the lighter.", "search": "The learned potential PET-MAD relaxed 112 starts, which were made by docking it at random sites. It then tried 64 changes to the lowest. Another learned potential relaxed 144 more starts. DFT relaxed 2 of the proposed structures.", "known_errors": ["Against 9 binding energies of H, O and small molecules on Ru, Rh and Ir, derived from measurements, the mean absolute error was 0.33 eV (29% of the mean size) in rev-vdW-DF2, 0.49 (43%) in r²SCAN+rVV10, 0.33 (29%) in optB88-vdW and 0.29 (25%) in RPBE. In rev-vdW-DF2, all of them were too strong. RPBE's error is mostly that of NH₃ and two alkanes, which it binds too weakly or not at all. In rev-vdW-DF2, 7 differences between them of over 0.2 eV (0.61 on average) were 25% off, and 100% had the right sign. So rev-vdW-DF2 missed our pass mark (0.2 eV and 25%, with differences under 50% off and 85% right in sign). Trends between faces are barely tested. No measured case had a halogen, a precursor or a large ligand, or was on Mo or a compound.", "A random 75 early fragments were searched again, about three times as hard and from another seed. In rev-vdW-DF2 that found a state over 0.1 eV lower (3% of a mean formation energy) in 6 of them, by at most 0.8 eV. The larger ones among them had had about 50 to 65 starts on PET-MAD, where later ones have 112."], "first_starts_that_became_something_else_on_PET-MAD": {"cyclo[CCCHCH]*": 7, "CHCCHC*": 3, "CHCHCC*": 2}, "formation_energy_eV": {"reaction": "4 CH4(g) → CCHCHC* + 7 H2(g)", "rev-vdW-DF2": 5.12, "r²SCAN+rVV10": 5.66, "optB88-vdW": 5.23, "RPBE": 6.36, "range": "1.24 eV, 22% of their mean size (0.54 eV without RPBE)", "signs": "agree"}, "in_rev-vdW-DF2": {"bonded": "C to 1 Al and 2 Ir (×2)", "bonds_to_the_slab_Å": {"C1–Ir(s)": [2.06, 2.06], "C1–Al(s)": [2.13], "C6–Ir(s)": [2.06, 2.06], "C6–Al(s)": [2.12]}, "own_bonds_Å": {"C1–C2": 1.39, "C2–H3": 1.1, "C2–C4": 1.44, "C4–H5": 1.1, "C4–C6": 1.39}, "bader_charge_e": -1.41, "bader_charges_e": {"C1": -0.73, "C2": -0.04, "H3": 0.06, "C4": -0.04, "H5": 0.06, "C6": -0.73}, "work_function_eV": {"clean": 5.22, "with_it": 4.78}, "d_band_centre_of_the_bonded_atoms_when_clean_eV": -1.69, "largest_move_of_a_slab_atom_Å": 0.23, "wavenumbers_cm-1": "116 235 330 413 458 459 477 572 760 771 852 1007 1166 1212 1334 1413 3032 3048", "poses_and_their_eV_above_it_on_the_structures_mesh": [["C to 1 Al and 2 Ir (×2)", 0.0], ["C to 2 Al and 1 Ir; C to 1 Al and 2 Ir", 0.58]], "structure_Å": "C1 0.00 0.00 1.18; C2 -0.82 -0.16 2.29; H3 -0.84 0.55 3.12; C4 -1.65 -1.34 2.29; H5 -2.34 -1.55 3.12; C6 -1.53 -2.16 1.18; Al(s) -1.33 1.16 -0.01; Ir(s) -0.15 -1.52 -0.21; Ir(s) 1.34 0.89 -0.12; Al(s) -3.06 -1.29 -0.01; Ir(s) -1.92 -3.72 -0.12"}, "run_times": ["a search for a fragment's poses with the learned potential PET-MAD (70 atoms): 245 s on 16 vCPUs (AMD EPYC).", "relaxations with a learned potential, and not DFT (70 atoms): 13 s on one shared H100.", "rev-vdW-DF2 relaxation of a slab, 3 runs (64 to 70 atoms): 18 to 158 s each on 16 vCPUs (AMD EPYC, Intel Xeon).", "rev-vdW-DF2 single point on a slab, with a search for lower electronic states, 3 runs (64 to 70 atoms): 18 to 180 s each on 16 vCPUs (AMD EPYC).", "r²SCAN+rVV10 single point on a slab, with a search for lower electronic states, 2 runs (64 to 70 atoms): 67 to 120 s each on 16 vCPUs (AMD EPYC).", "optB88-vdW single point on a slab, with a search for lower electronic states, 2 runs (64 to 70 atoms): 24 to 28 s each on 16 vCPUs (AMD EPYC).", "RPBE single point on a slab, with a search for lower electronic states, 2 runs (64 to 70 atoms): 18 to 24 s each on 16 vCPUs (AMD EPYC).", "rev-vdW-DF2 force constants of an adsorbate by finite differences in the DFT code (70 atoms): 380 s on 16 vCPUs (AMD EPYC)."]}